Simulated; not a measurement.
{"formula": "Ba4IrCuZn2", "space_group": "P-6m2", "property": "orbital make-up of the electronic states", "method": {"name": "r²SCAN+rVV10, with Löwdin's projections of the states", "program": "our DFT code", "known_error": "In our tests on 61 crystals, our DFT code and VASP agreed within 0.05 eV on a centre and 1 point on a share nine times in ten, but another choice of orbitals often changes a share by 10 to 60% of itself, and typically moves a centre by 0.1 eV, or by 0.3 for an early metal's d and 0.7 for a metal's p."}, "notes": ["Our DFT code projects the states on free atoms' orbitals, made orthogonal by Löwdin's method, and our own script averages over energy, so counts and shares are approximate.", "A shell's centre is the mean energy of the middle 80% of its filled states, over all its element's atoms, and its marks are the means around their 10% and 90% points. Its count includes its share of the bonds, so a formally empty shell has one too.", "In our tests against measurement (in arXiv:1505.05245 and arXiv:2007.11150), r²SCAN put the d states of Zn and Cd 1.6 to 3.2 eV too high.", "Energies are from the Fermi level, and states are counted down to −12 eV, or −17 for Ba 5p and Zn 3d. A shell may have gaps between its marks, so its centre is a mean and needn't be a level. Weight in a distant band can pull a mark far out, and the centre too.", "Densities of states are of both spins, and are converged to about 5%, except beside narrow peaks and in dips. Those at the Fermi level are averaged over about 0.1 eV, so beside a steep edge they take in its tail.", "The rest of the states lies in shells that aren't named, such as most elements' outer s, or in no orbital, as between the atoms. Most metals' empty p shells aren't projected on, so their neighbours' counts and shares take in part of that weight.", "The empty d shell of Ba is projected on for the shares, and not for the counts.", "The d shell of Ba is wide enough to take in part of the neighbours' states, so its weight at the Fermi level can be too high.", "These states are calculated without spin–orbit coupling, which would split Ba 5p and Ir 5d."], "structure": {"cell": {"a": 4.454, "c": 16.927}, "sites": [["Ba", "2g", 0, 0, 0.3746], ["Ba", "2h", "1/3", "2/3", 0.1219], ["Ir", "1e", "2/3", "1/3", 0], ["Cu", "1f", "2/3", "1/3", 0.5], ["Zn", "1a", 0, 0, 0], ["Zn", "1d", "1/3", "2/3", 0.5]], "relaxed_in": "r²SCAN+rVV10", "starting_structure": "a calculated one from the Open Quantum Materials Database"}, "values": {"filled_shells": {"Ba 5p": {"electrons_per_atom": 6.0, "centre_eV": -14.23, "lower_mark_eV": -14.5, "upper_mark_eV": -13.9}, "Ir 5d": {"electrons_per_atom": 8.8, "centre_eV": -2.04, "lower_mark_eV": -3.2, "upper_mark_eV": -1.3}, "Cu 3d": {"electrons_per_atom": 9.9, "centre_eV": -3.09, "lower_mark_eV": -3.3, "upper_mark_eV": -2.8}, "Zn 3d": {"electrons_per_atom": 10.0, "centre_eV": -7.39, "lower_mark_eV": -7.5, "upper_mark_eV": -7.3}}, "states_at_the_fermi_level_per_eV_per_atom": 0.58, "mean_states_per_eV_per_atom_in_ranges_from_the_fermi_level": {"−1.5 to 0 eV": 0.53, "−0.3 to 0 eV": 0.53, "0 to 0.3 eV": 0.93, "0 to 1.5 eV": 1.16}, "shares_at_the_fermi_level_percent": {"Ba 5d": 59, "Ir 5d": 7, "Cu 3d": 1, "the rest": 32}, "states_at_the_fermi_level_per_eV_per_atom_of_its_element": {"Ba 5d": 0.68, "Ir 5d": 0.34, "Cu 3d": 0.043, "Zn 3d": 0.007}}, "ground_state": {"method": "r²SCAN+rVV10", "program": "our DFT code", "energy_above_hull_meV_per_atom": 19, "magnetic_order": "none"}, "notes_on_the_results": {"notes": ["Within 1.5 eV of the Fermi level the density of states, per eV and atom and averaged over about 0.1 eV, is highest (1.58) at +0.90 eV. Within 1.5 eV of the Fermi level it is lowest (0.22) at −1.30 eV."]}, "run_times": {"this_property": ["Our DFT code, r²SCAN+rVV10 single point with density of states, 2 runs (8 atoms, 243 k-points, 1,156-point k-mesh for the density of states): 29 to 32 s each on 16 vCPUs (AMD EPYC).", "Of these, the runs added for the analysis of the shells (methods run: r²SCAN+rVV10) used 7.7 vCPU-minutes.", "Of these, the runs added for the analysis of the Fermi level (methods run: r²SCAN+rVV10) used 8.5 vCPU-minutes.", "A calculation may also rest on runs that weren't added for it."]}}